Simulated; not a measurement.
{"formula": "LaIn0.25Sc0.75O3", "space_group": "Pnma", "property": "random alloy", "of": {"alloy": "LaIn1-xScxO3", "x": 0.75}, "method": {"name": "r²SCAN on a special quasirandom cell of 120 atoms, at 0 K and without the entropy of mixing; the gap is HSE06's without spin–orbit coupling, self-consistent on one k-point, plus what a dense mesh adds in the end members, and with degenerate band edges averaged", "program": "The DFT code, and icet 4.0 for the arrangement", "known_error": "In our tests on seven alloys with a gap and no moments, whose interaction parameters were between 0 and 0.25 eV, those lay 0.03 eV from measured or fitted values on average, usually above."}, "notes": ["In our tests two codes' mixing energies differed by up to 1.3 meV per atom, which here would be 0.03 eV in the interaction parameter.", "The distances are means over each shared site's 6 nearest atoms."], "structure": {"cell": {"a": 5.834, "b": 8.135, "c": 5.693}, "sites": [["La", "4c", 0.0464, 0.25, 0.4881], [{"In": 0.25, "Sc": 0.75}, "4a", 0, 0, 0], ["O", "4c", 0.4646, 0.25, 0.6016], ["O", "8d", 0.2026, 0.554, 0.7022]], "relaxed_in": "r²SCAN", "starting_structure": "one between the relaxed LaInO3 and LaScO3, both begun in the structure of LaInO3, which is a measured one from the Crystallography Open Database"}, "values": {"band_gap_eV": null, "end_members_gaps_in_this_structure_eV": {"LaInO3": 4.31, "LaScO3": 5.85}, "mixing_energy_meV_per_atom": 0.9, "interaction_parameter_eV_per_shared_site": 0.023, "formation_energy_eV_per_atom": -3.573, "density_g_per_cm3": 6.13, "volume_Å3_per_atom": 13.51, "volume_above_vegards_law_percent": 0.0, "mean_nearest_neighbour_distances_Å": {"In–O": 2.16, "Sc–O": 2.11}}, "ground_state": {"method": "r²SCAN", "program": "dft", "energy_above_hull_meV_per_atom": 1}, "notes_on_the_results": {"notes": ["Its gap in HSE06 has no value. Taken as they stand, this cell's levels give 5.98 eV, but that is 0.5 eV above the line between the end members' gaps, and so small a cell probably lacks the clusters that would narrow it.", "The structure is the supercell's average, in LaInO3's symmetry, and the atoms lie up to 0.08 Å from its sites. A learned potential took the relaxation's first steps, and DFT finished it.", "The formation energy is relative to double hcp La, tetragonal In, hcp Sc (ferromagnetic in r²SCAN, unlike the real metal; the moments lower that metal by about 40 meV per Sc atom) and O₂ molecules."]}, "run_times": {"this_property": ["r²SCAN single point (20 atoms, 36 k-points, spin-polarised): 3 s on one H100 GPU.", "r²SCAN single point (20 atoms, 150 k-points): 24 s on 4 vCPUs (Intel Xeon 6975P-C).", "r²SCAN relaxation (20 atoms, 36 k-points, 6 steps): 4 s on one H100 GPU.", "r²SCAN single point with band energies, 2 runs (20 atoms, 36 k-points): 9 s (bands at 4 k-points) and 50 s (bands at 72 k-points) on 4 vCPUs (Intel Xeon).", "The learned potential PET-MAD, first guess at the structure, which DFT may not use (20 atoms): 13 s on 4 vCPUs (Intel Xeon).", "r²SCAN single point, 5 runs (20 atoms): from 12 s (36 k-points, spin-polarised) to 50 s (150 k-points) on 4 vCPUs, summing to 2.0 min.", "r²SCAN relaxation, 3 runs (20 atoms): from 8 s (24 k-points, 2 steps) to 12 s (24 k-points, 6 steps) on 4 vCPUs (AMD EPYC), summing to 32 s.", "r²SCAN relaxation (120 atoms, 2×2×2 k-mesh, 4 steps): 97 s on 16 vCPUs (Intel Xeon).", "r²SCAN single point with band energies, 2 runs: 11 s (20 atoms, 36 k-points, bands at 72 k-points) and 59 s (120 atoms, 1 k-point, bands at 8 k-points) on 16 vCPUs (Intel Xeon).", "r²SCAN single point with band energies, 4 runs (20 atoms): from 10 s (6 k-points, bands at 5 k-points) to 24 s (36 k-points, bands at 15 k-points) on 4 vCPUs (Intel Xeon), summing to 73 s.", "The learned potential PET-MAD, relaxations of the shaken end members, with the choice of their supercell (120 atoms): 44 s on 4 vCPUs (Intel Xeon).", "HSE06 single point with band energies, 4 runs (20 atoms, bands at 5 k-points): from 20 s (24 k-points) to 49 s (6 k-points) on 16 vCPUs (Intel Xeon), summing to 2.0 min.", "icet and the learned potential PET-MAD, search for a special quasirandom structure, and its relaxation to start DFT from (120 atoms): 44 s on 4 vCPUs (Intel Xeon).", "r²SCAN+SOC single point with band energies (20 atoms, 6 k-points, bands at 5 k-points): 7 s on 16 vCPUs (Intel Xeon).", "r²SCAN+SOC single point with band energies (20 atoms, 6 k-points, bands at 5 k-points): 26 s on 4 vCPUs (Intel Xeon).", "HSE06 single point with unfolded bands (120 atoms, 1 k-point, bands at 5 k-points): 69 min on 16 vCPUs (Intel Xeon).", "Together these used 20 vCPU-hours and 6 s of an H100.", "Its runs, timed or not, include those on its pure end members."]}}